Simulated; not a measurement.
{"series": "Responses to fields and strains: AlN with 8 X on cation sites and 8 Zr on cation sites, in a cell of 48 formula units, as a film at -2% strain", "what_changes": "the element X", "about": "These values are gathered from the members' own records, and the series may have further members that aren't given here. A pair of members is compared in the methods that have both. The methods disagree on it if two put it in opposite orders, each by more than any stated margin, and it's otherwise too close to tell if one is within that margin. Signs are counted likewise. A percentage is null where the mean size is within the margin. Agreement between methods doesn't show that they're right.", "quantities": [{"quantity": "the wurtzite phase's static permittivity along c", "methods_and_checks": ["DFT, for one domain at 0 K, from structures that the learned potential PET-MAD proposed. Each functional has its own relaxations. Against measurements, the static permittivity of stress-free cells in r²SCAN+rVV10 had errors of −35 to +15% (9 values) in AlN and its alloys."], "members": [{"member": "Mg", "r²SCAN+rVV10": 11.88, "r²SCAN": 11.88, "PBEsol": 12.69, "LDA": 12.52}, {"member": "Ca", "r²SCAN+rVV10": 12.36, "r²SCAN": 12.49, "PBEsol": 13.08, "LDA": 12.77}, {"member": "Zn", "r²SCAN+rVV10": 12.93, "r²SCAN": 13.03, "PBEsol": 13.93, "LDA": 13.58}], "agreement": {"margin": 0.05, "all methods": {"on_each_member's_sign": {"agree": 3, "disagree": 0}, "on_each_pair's_order": {"agree": 3, "disagree": 0}}, "r²SCAN against r²SCAN+rVV10": {"on_each_member's_sign": {"agree": 3, "disagree": 0}, "on_each_pair's_order": {"agree": 3, "disagree": 0}, "mean_difference": 0.0767, "mean_absolute_difference_as_percent_of_the_mean_size": 0.6, "mean_absolute_difference_in_changes_between_members_as_percent_of_their_mean_size": 12.4}, "PBEsol against r²SCAN+rVV10": {"on_each_member's_sign": {"agree": 3, "disagree": 0}, "on_each_pair's_order": {"agree": 3, "disagree": 0}, "mean_difference": 0.843, "mean_absolute_difference_as_percent_of_the_mean_size": 6.8, "mean_absolute_difference_in_changes_between_members_as_percent_of_their_mean_size": 26.7}, "LDA against r²SCAN+rVV10": {"on_each_member's_sign": {"agree": 3, "disagree": 0}, "on_each_pair's_order": {"agree": 3, "disagree": 0}, "mean_difference": 0.567, "mean_absolute_difference_as_percent_of_the_mean_size": 4.6, "mean_absolute_difference_in_changes_between_members_as_percent_of_their_mean_size": 22.9}}}, {"quantity": "the wurtzite phase's e33, in C/m²", "methods_and_checks": ["DFT, for one domain at 0 K, from structures that the learned potential PET-MAD proposed. Each functional has its own relaxations. Against measurements, the constants e of stress-free cells in r²SCAN+rVV10 had errors of −13 to +24% (14 values) in AlN and its alloys."], "members": [{"member": "Mg", "r²SCAN+rVV10": 1.8, "r²SCAN": 1.74, "PBEsol": 1.89, "LDA": 1.99}, {"member": "Ca", "r²SCAN+rVV10": 1.36, "r²SCAN": 1.27, "PBEsol": 1.43, "LDA": 1.56}, {"member": "Zn", "r²SCAN+rVV10": 1.59, "r²SCAN": 1.53, "PBEsol": 1.69, "LDA": 1.76}], "agreement": {"margin": 0.015, "all methods": {"on_each_member's_sign": {"agree": 3, "disagree": 0}, "on_each_pair's_order": {"agree": 3, "disagree": 0}}, "r²SCAN against r²SCAN+rVV10": {"on_each_member's_sign": {"agree": 3, "disagree": 0}, "on_each_pair's_order": {"agree": 3, "disagree": 0}, "mean_difference": -0.07, "mean_absolute_difference_as_percent_of_the_mean_size": 4.4, "mean_absolute_difference_in_changes_between_members_as_percent_of_their_mean_size": 6.8}, "PBEsol against r²SCAN+rVV10": {"on_each_member's_sign": {"agree": 3, "disagree": 0}, "on_each_pair's_order": {"agree": 3, "disagree": 0}, "mean_difference": 0.0867, "mean_absolute_difference_as_percent_of_the_mean_size": 5.5, "mean_absolute_difference_in_changes_between_members_as_percent_of_their_mean_size": 6.8}, "LDA against r²SCAN+rVV10": {"on_each_member's_sign": {"agree": 3, "disagree": 0}, "on_each_pair's_order": {"agree": 3, "disagree": 0}, "mean_difference": 0.187, "mean_absolute_difference_as_percent_of_the_mean_size": 11.8, "mean_absolute_difference_in_changes_between_members_as_percent_of_their_mean_size": 6.8}}}, {"quantity": "the wurtzite phase's d33 with its plane clamped, in pm/V", "methods_and_checks": ["DFT, for one domain at 0 K, from structures that the learned potential PET-MAD proposed. Each functional has its own relaxations. Against measurements, the constants d of stress-free cells in r²SCAN+rVV10 had errors of −22 to +28% (9 values) in AlN and its alloys."], "members": [{"member": "Mg", "r²SCAN+rVV10": 6.36, "r²SCAN": 6.12, "PBEsol": 7.28, "LDA": 7.35}, {"member": "Ca", "r²SCAN+rVV10": 5.25, "r²SCAN": 4.89, "PBEsol": 5.91, "LDA": 6.21}, {"member": "Zn", "r²SCAN+rVV10": 5.04, "r²SCAN": 4.89, "PBEsol": 5.82, "LDA": 5.72}], "agreement": {"margin": 0.05, "all methods": {"on_each_member's_sign": {"agree": 3, "disagree": 0}, "on_each_pair's_order": {"agree": 2, "disagree": 0, "too_close_to_tell": 1}}, "r²SCAN against r²SCAN+rVV10": {"on_each_member's_sign": {"agree": 3, "disagree": 0}, "on_each_pair's_order": {"agree": 2, "disagree": 0, "too_close_to_tell": 1}, "mean_difference": -0.25, "mean_absolute_difference_as_percent_of_the_mean_size": 4.5, "mean_absolute_difference_in_changes_between_members_as_percent_of_their_mean_size": 15.9}, "PBEsol against r²SCAN+rVV10": {"on_each_member's_sign": {"agree": 3, "disagree": 0}, "on_each_pair's_order": {"agree": 3, "disagree": 0}, "mean_difference": 0.787, "mean_absolute_difference_as_percent_of_the_mean_size": 14.2, "mean_absolute_difference_in_changes_between_members_as_percent_of_their_mean_size": 19.7}, "LDA against r²SCAN+rVV10": {"on_each_member's_sign": {"agree": 3, "disagree": 0}, "on_each_pair's_order": {"agree": 3, "disagree": 0}, "mean_difference": 0.877, "mean_absolute_difference_as_percent_of_the_mean_size": 15.8, "mean_absolute_difference_in_changes_between_members_as_percent_of_their_mean_size": 23.5}}}, {"quantity": "the wurtzite phase's thickness coupling kt², in %", "methods_and_checks": ["DFT, for one domain at 0 K, from structures that the learned potential PET-MAD proposed. Each functional has its own relaxations. Against measurements, the coupling of stress-free cells in r²SCAN+rVV10 had errors of −4 to +94% (7 values) in AlN and its alloys."], "members": [{"member": "Mg", "r²SCAN+rVV10": 9.8, "r²SCAN": 9.2, "PBEsol": 10.9, "LDA": 11.6}, {"member": "Ca", "r²SCAN+rVV10": 6.1, "r²SCAN": 5.3, "PBEsol": 6.8, "LDA": 7.9}, {"member": "Zn", "r²SCAN+rVV10": 6.5, "r²SCAN": 6.1, "PBEsol": 7.4, "LDA": 7.7}], "agreement": {"margin": 0.15, "all methods": {"on_each_member's_sign": {"agree": 3, "disagree": 0}, "on_each_pair's_order": {"agree": 2, "disagree": 1}}, "r²SCAN against r²SCAN+rVV10": {"on_each_member's_sign": {"agree": 3, "disagree": 0}, "on_each_pair's_order": {"agree": 3, "disagree": 0}, "mean_difference": -0.6, "mean_absolute_difference_as_percent_of_the_mean_size": 8.0, "mean_absolute_difference_in_changes_between_members_as_percent_of_their_mean_size": 10.8}, "PBEsol against r²SCAN+rVV10": {"on_each_member's_sign": {"agree": 3, "disagree": 0}, "on_each_pair's_order": {"agree": 3, "disagree": 0}, "mean_difference": 0.9, "mean_absolute_difference_as_percent_of_the_mean_size": 12.1, "mean_absolute_difference_in_changes_between_members_as_percent_of_their_mean_size": 10.8}, "LDA against r²SCAN+rVV10": {"on_each_member's_sign": {"agree": 3, "disagree": 0}, "on_each_pair's_order": {"agree": 2, "disagree": 1}, "mean_difference": 1.6, "mean_absolute_difference_as_percent_of_the_mean_size": 21.4, "mean_absolute_difference_in_changes_between_members_as_percent_of_their_mean_size": 16.2}}}, {"quantity": "the wurtzite phase's C33, in GPa", "methods_and_checks": ["DFT, for one domain at 0 K, from structures that the learned potential PET-MAD proposed. Each functional has its own relaxations. Against measurements, the stiffness of stress-free cells in r²SCAN+rVV10 had errors of −16 to +14% (19 values) in AlN and its alloys."], "members": [{"member": "Mg", "r²SCAN+rVV10": 284.0, "r²SCAN": 284.0, "PBEsol": 259.0, "LDA": 270.0}, {"member": "Ca", "r²SCAN+rVV10": 260.0, "r²SCAN": 260.0, "PBEsol": 242.0, "LDA": 251.0}, {"member": "Zn", "r²SCAN+rVV10": 315.0, "r²SCAN": 313.0, "PBEsol": 291.0, "LDA": 307.0}], "agreement": {"margin": 1.5, "all methods": {"on_each_member's_sign": {"agree": 3, "disagree": 0}, "on_each_pair's_order": {"agree": 3, "disagree": 0}}, "r²SCAN against r²SCAN+rVV10": {"on_each_member's_sign": {"agree": 3, "disagree": 0}, "on_each_pair's_order": {"agree": 3, "disagree": 0}, "mean_difference": -0.667, "mean_absolute_difference_as_percent_of_the_mean_size": 0.2, "mean_absolute_difference_in_changes_between_members_as_percent_of_their_mean_size": 3.6}, "PBEsol against r²SCAN+rVV10": {"on_each_member's_sign": {"agree": 3, "disagree": 0}, "on_each_pair's_order": {"agree": 3, "disagree": 0}, "mean_difference": -22.3, "mean_absolute_difference_as_percent_of_the_mean_size": 7.8, "mean_absolute_difference_in_changes_between_members_as_percent_of_their_mean_size": 12.7}, "LDA against r²SCAN+rVV10": {"on_each_member's_sign": {"agree": 3, "disagree": 0}, "on_each_pair's_order": {"agree": 3, "disagree": 0}, "mean_difference": -10.3, "mean_absolute_difference_as_percent_of_the_mean_size": 3.6, "mean_absolute_difference_in_changes_between_members_as_percent_of_their_mean_size": 10.9}}}]}